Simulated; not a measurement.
{"formula": "TiSn6F16", "space_group": "C2/c", "property": "spin–orbit splittings at the band edges", "method": {"name": "r²SCAN with spin–orbit coupling", "program": "dft", "known_error": "In our tests on 11 semiconductors with no atom heavier than tellurium, r²SCAN's split-off energies were typically 5% under the measured ones (in Carrier and Wei, arXiv:cond-mat/0403409), while its gaps are usually too narrow, and its spin splittings have had only one test against measurement (Sakano et al., arXiv:1205.3005)."}, "notes": ["The bands, and so the gap, were made self-consistent with spin–orbit coupling, with no atom moved.", "The crystal has an inversion, which with time reversal keeps every level twofold, so no band's spins are split.", "Coordinates of k are in the reciprocal axes of the conventional cell.", "The remaining notes are on the crystal's structure and ground state.", "The gap of a halide in r²SCAN+rVV10 is typically 25 to 35% too narrow, by our tests."], "values": {"r²SCAN_gap_without_the_coupling_eV": 2.6, "r²SCAN_gap_with_the_coupling_eV": 2.6, "valence_top_at": "near k = (1, 0.33, 0)", "conduction_bottom_at": "near k = (0.33, 0, 0.33)", "valence_spin_splitting_meV": 0, "valence_spin_splitting_coefficient_α_eV_Å": 0, "conduction_spin_splitting_meV": 0, "conduction_spin_splitting_coefficient_α_eV_Å": 0}, "structure": {"cell": {"a": 17.811, "b": 7.586, "c": 10.885, "beta": 90.97}, "sites": [["Ti", "4e", 0, 0.1709, 0.25], ["Sn", "8f", 0.0702, 0.331, 0.8929], ["Sn", "8f", 0.1437, 0.1048, 0.5295], ["Sn", "8f", 0.2073, 0.4103, 0.179], ["F", "8f", 0.0419, 0.1671, 0.093], ["F", "8f", 0.068, 0.346, 0.3008], ["F", "8f", 0.069, 0.0023, 0.797], ["F", "8f", 0.1307, 0.4947, 0.0116], ["F", "8f", 0.1504, 0.3594, 0.7504], ["F", "8f", 0.1607, 0.1593, 0.9541], ["F", "8f", 0.2202, 0.0068, 0.6575], ["F", "8f", 0.235, 0.1319, 0.4053]], "relaxed_in": "r²SCAN+rVV10", "starting_structure": "a calculated one from the Materials Project"}, "ground_state": {"method": "r²SCAN+rVV10", "program": "dft", "energy_above_hull_meV_per_atom": 0, "magnetic_order": "none"}, "notes_on_the_results": {"notes": ["Without the coupling, neither edge is a threefold level that lies clear of the other bands, so no split-off energy is given."]}, "run_times": {"this_property": ["r²SCAN single point, 2 runs (46 atoms): 14 s (18 k-points) and 21 s (64 k-points) on 16 vCPUs (AMD EPYC).", "r²SCAN single point with band energies, 3 runs (46 atoms, 18 k-points): from 22 s (bands at 10 k-points) to 34 s (bands at 50 k-points) on 16 vCPUs (AMD EPYC), summing to 89 s.", "r²SCAN+SOC single point with band energies (46 atoms, 18 k-points, with a search for the band edges over many further k-points): 73 s on 16 vCPUs (AMD EPYC).", "Together these used 53 vCPU-minutes."]}}